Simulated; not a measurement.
{"formula": "LuOs2Si2", "space_group": "I4/mmm", "property": "relaxed structure and formation energy", "method": {"name": "r²SCAN", "program": "our DFT code", "known_error": "On alloys and other crystals with few anions or none in our tests, it missed measured formation enthalpies by 0.05 eV per atom and volumes by 1.5% on average. Its competing phases and elements may have used one too. Put on one zero, their energies agreed within 0.13 meV per atom in nine of ten, but about one magnetic run in fifty ended in another state."}, "notes": ["A learned potential took the relaxation's first steps, and DFT finished it. No distortion of lower symmetry was looked for, except any that an order of spins or orbitals brings, so the crystal may be unstable against one.", "The values with spin–orbit coupling rest on a further run, with no atom moved. All the others leave it out. In our tests on six compounds, our DFT code and VASP differed by 0.01 eV per atom on average in the coupling's effect on the formation energy.", "The hull is built from a list of measured and predicted phases of these elements, in the same method. Most of those were relaxed by a learned potential and then loosely by DFT, which in a few left the potential's cell as it was.", "In our tests the cohesive energies of 22 transition metals missed by 0.4 eV per atom on average, and a compound carries its elements' errors in proportion.", "The states at the Fermi level are averaged over about 0.1 eV.", "The formation energy is relative to hcp Lu (ferromagnetic in r²SCAN, unlike the real metal; the moments lower it by about 25 meV per atom), hcp Os and diamond Si.", "Our list of phases has no other structure of this formula, so none was compared."], "structure": {"cell": {"a": 4.141, "c": 9.49}, "sites": [["Lu", "2a", 0, 0, 0], ["Os", "4d", 0, 0.5, 0.25], ["Si", "4e", 0, 0, 0.3725]], "relaxed_in": "r²SCAN", "before_relaxation": {"source": "a calculated one from the Materials Project", "space_group": "I4/mmm", "cell": {"a": 4.156, "c": 9.429}, "sites": [["Lu", "2a", 0, 0, 0], ["Os", "4d", 0, 0.5, 0.25], ["Si", "4e", 0, 0, 0.3719]]}}, "values": {"formation_energy_eV_per_atom": -0.738, "energy_above_hull_meV_per_atom": 0, "cohesive_energy_eV_per_atom": 6.72, "band_gap_eV": 0.0, "states_at_fermi_level_per_eV_per_atom": 0.53, "unenhanced_sommerfeld_coefficient_mJ_per_K2_per_mol_of_atoms": 1.26, "density_g_per_cm3": 12.48, "volume_Å3_per_atom": 16.28, "magnetic_order": "none", "formation_energy_with_spin_orbit_eV_per_atom": -0.724, "band_gap_with_spin_orbit_eV": 0.0, "states_at_fermi_level_with_spin_orbit_per_eV_per_atom": 0.54, "dimensions_of_bonding": 3, "is_polar": false, "nearest_neighbours_Å": {"Os–Si": 2.37, "Lu–Os": 3.15}, "neighbours": {"Lu": "8 Os at 3.15 Å and 8 Si at 3.17 Å [2 more Si at 3.53 Å]", "Os": "4 Si at 2.37 Å, 4 Os at 2.93 Å and 4 Lu at 3.15 Å", "Si": "4 Os at 2.37 Å, 1 Si at 2.42 Å and 4 Lu at 3.17 Å [1 more Lu at 3.53 Å]"}, "lowest_mixture_of_other_formulas": [{"formula": "Lu2Os3Si5", "space_group": "P4/mnc", "share_of_atoms": 0.667, "formation_energy_eV_per_atom": -0.734, "structure_is_by_analogy": true}, {"formula": "LuOsSi", "space_group": "Pnma", "share_of_atoms": 0.2, "formation_energy_eV_per_atom": -0.779, "structure_is_by_analogy": true}, {"formula": "Os", "share_of_atoms": 0.133}], "energy_above_that_mixture_meV_per_atom": -93}, "measured": ["Measured at an unlisted temperature: a = 4.120 Å and c = 9.573 Å (Hiebl et al., Solid State Communications 48, 211, 1983; COD 1538244). The relaxed volume is 0.1% larger. Only the cell is compared, since that entry's coordinates are uncertain."], "notes_on_the_results": {"notes": ["The relaxed crystal is itself among the listed phases, one from the Materials Project, and the Materials Project or the COD lists a sample in its space group.", "No lower state came from starting with parallel or opposed spins."]}, "run_times": {"relaxation_and_ground_state": ["Our DFT code, r²SCAN single point, 13 runs: from 5 s (5 atoms, 392 k-points, light settings) to 13 s (10 atoms, 216 k-points, spin-polarised, light settings) on 4 vCPUs (AMD EPYC), summing to 1.9 min.", "Our DFT code, r²SCAN relaxation, 2 runs (5 atoms): 11 s (512 k-points, 5 steps) and 14 s (1,152 k-points, 4 steps) on 4 vCPUs (AMD EPYC).", "Our DFT code, r²SCAN single point with band energies (5 atoms, 600 k-points, bands at 284 k-points): 14 s on 4 vCPUs (AMD EPYC).", "Our DFT code, r²SCAN single point with density of states (5 atoms, 243 k-points, 1,944-point k-mesh for the density of states): 10 s on 4 vCPUs (AMD EPYC).", "Our DFT code, r²SCAN+SOC single point with density of states (5 atoms, 243 k-points, 1,944-point k-mesh for the density of states): 10 s on 16 vCPUs (AMD EPYC).", "Together these used 14 vCPU-minutes."]}}